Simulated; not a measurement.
{"formula": "SrPd2Sb2", "space_group": "P4/nmm", "property": "relaxed structure and formation energy", "method": {"name": "r²SCAN", "program": "dft", "known_error": "On compounds other than oxides and halides in our tests, it missed measured formation enthalpies by 0.06 eV per atom and volumes by 1.6% on average. Its competing phases and elements may have used one too. Put on one zero, their energies agreed within 0.13 meV per atom in nine of ten, but about one magnetic run in fifty ended in another state."}, "notes": ["A learned potential took the relaxation's first steps, and DFT finished it. No distortion of lower symmetry was looked for, except any that an order of spins or orbitals brings, so the crystal may be unstable against one.", "The values with spin–orbit coupling rest on a further run, with no atom moved. All the others leave it out.", "The hull is built from a list of measured and predicted phases of these elements, in the same method. Most of those were relaxed by a learned potential and then loosely by DFT, which in a few left the potential's cell as it was.", "In our tests the cohesive energies of 22 transition metals missed by 0.4 eV per atom on average, and a compound carries its elements' errors in proportion.", "The states at the Fermi level are averaged over about 0.1 eV.", "A label such as Pd1 counts that element's sites, in the structure's order."], "values": {"formation_energy_eV_per_atom": -0.828, "energy_above_hull_meV_per_atom": 0, "cohesive_energy_eV_per_atom": 3.85, "band_gap_eV": 0.0, "states_at_fermi_level_per_eV_per_atom": 0.41, "unenhanced_sommerfeld_coefficient_mJ_per_K2_per_mol_of_atoms": 0.97, "density_g_per_cm3": 7.7, "volume_Å3_per_atom": 23.46, "magnetic_order": "none", "formation_energy_with_spin_orbit_eV_per_atom": -0.823, "band_gap_with_spin_orbit_eV": 0.0, "states_at_fermi_level_with_spin_orbit_per_eV_per_atom": 0.41, "dimensions_of_bonding": 3, "is_polar": false, "nearest_neighbours_Å": {"Pd–Sb": 2.65, "Sr–Pd": 3.49}, "neighbours": {"Sr": "8 Pd (4 at 3.49 and 4 at 3.59 Å) and 8 Sb (4 at 3.52 and 4 at 3.64 Å) [1 more Sb at 3.95 Å]", "Pd1": "4 Sb at 2.70 Å, 4 Pd at 3.30 Å and 4 Sr at 3.49 Å", "Pd2": "5 Sb (1 at 2.65 and 4 at 2.71 Å) and 4 Sr at 3.59 Å", "Sb1": "4 Pd at 2.71 Å, 4 Sb at 3.30 Å and 4 Sr at 3.64 Å [distorted cuboctahedron]", "Sb2": "5 Pd (1 at 2.65 and 4 at 2.70 Å) and 4 Sr at 3.52 Å [1 more Sr at 3.95 Å]"}, "lowest_mixture_of_other_formulas": [{"formula": "Sr2Pd3Sb4", "space_group": "I4/mmm", "share_of_atoms": 0.6, "formation_energy_eV_per_atom": -0.825, "structure_is_by_analogy": true}, {"formula": "SrPd3Sb2", "space_group": "C2/m", "share_of_atoms": 0.4, "formation_energy_eV_per_atom": -0.769, "structure_is_from": "Alexandria"}], "energy_above_that_mixture_meV_per_atom": -26}, "measured": ["Measured: Sommerfeld coefficient 2.62 mJ/(K²·mol of atoms) (CaBe2Ge2 type, polycrystal, low-Tc (1.4 K) superconducting phase, minor impurity phase present, specific heat).", "Measured: Sommerfeld coefficient 2.62 mJ/(K²·mol of atoms) (CaBe2Ge2 type, low-temperature superconducting phase (LSP), polycrystal, specific heat).", "Measured: band gap 0 eV (CaBe2Ge2 type, a metal, no gap)."], "structure": {"origin_choice": 2, "cell": {"a": 4.667, "c": 10.771}, "sites": [["Sr", "2c", 0.25, 0.25, 0.2407], ["Pd", "2a", 0.75, 0.25, 0], ["Pd", "2c", 0.25, 0.25, 0.6279], ["Sb", "2b", 0.75, 0.25, 0.5], ["Sb", "2c", 0.25, 0.25, 0.8735]], "relaxed_in": "r²SCAN", "before_relaxation": {"source": "a calculated one from the Materials Project", "space_group": "P4/nmm", "origin_choice": 2, "cell": {"a": 4.671, "c": 10.752}, "sites": [["Sr", "2c", 0.25, 0.25, 0.2408], ["Pd", "2a", 0.75, 0.25, 0], ["Pd", "2c", 0.25, 0.25, 0.6278], ["Sb", "2b", 0.75, 0.25, 0.5], ["Sb", "2c", 0.25, 0.25, 0.8741]]}}, "notes_on_the_results": {"notes": ["The formation energy is relative to fcc Sr (ferromagnetic in r²SCAN, unlike the real metal; the moments lower it by about 8 meV per atom), fcc Pd (ferromagnetic in r²SCAN, unlike the real metal; the moments lower it by about 10 meV per atom) and rhombohedral Sb.", "Another structure of this formula, one built by analogy with a form of SrPd₂Bi₂, in space group P2_1/m, is level with the crystal, and has nearly the same volume.", "The relaxed crystal is itself among the listed phases, one from the Materials Project, and the Materials Project or the COD lists a sample in its space group.", "No lower state came from starting with parallel spins."]}, "run_times": {"relaxation_and_ground_state": ["r²SCAN single point, 5 runs (10 atoms): from 7 s (128 k-points, spin-polarised, light settings) to 15 s (384 k-points) on 4 vCPUs (AMD EPYC), summing to 51 s.", "r²SCAN relaxation (10 atoms, 192 k-points, 4 steps): 9 s on 16 vCPUs (AMD EPYC).", "r²SCAN single point with band energies (10 atoms, 196 k-points, bands at 111 k-points): 10 s on 16 vCPUs (AMD EPYC).", "r²SCAN single point with density of states (10 atoms, 72 k-points, 576-point k-mesh for the density of states): 10 s on 4 vCPUs (AMD EPYC).", "r²SCAN+SOC single point with density of states (10 atoms, 72 k-points, 576-point k-mesh for the density of states): 19 s on 16 vCPUs (AMD EPYC).", "Together these used 14 vCPU-minutes."]}}